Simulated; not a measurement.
{"formula": "CeMnIrO6", "space_group": "P-31c", "property": "magnetic ground state among collinear orders", "method": {"name": "r²SCAN+U (U = 1 eV on Ce and 1.7 eV on Mn)", "program": "dft", "known_error": "On oxides and halides with a U in our tests, it told rightly whether a magnet has a net moment or is an antiferromagnet in 158 of 184, missed measured ordered moments by 0.3 μB on average, and gave an order to 10 of 11 that really have none."}, "notes": ["The moments are spins alone, and a site's is that within a sphere whose radius is about 0.4 of its atom's shortest bond. That holds only a third to three quarters of a 4d or 5d ion's spin.", "The values with spin–orbit coupling rest on a further run, with no atom moved and the spins started along c. All the others leave it out.", "The polarisation is averaged over about 0.1 eV.", "The magnetic orders were compared without spin–orbit coupling, which is strong on Ir, and can change which is lowest."], "caution": "Some of these results are doubtful; see the notes after them.", "values": {"magnetic_order": "ferrimagnetic", "kind_of_order_is_decided_in_this_method": true, "net_moment_μB_per_formula_unit": 2.0, "magnetisation_T": 0.21, "site_moments_μB": {"Mn": 4.02, "Ir": -0.91, "O": -0.19}, "spin_polarisation_at_fermi_level_percent": 99, "whole_band_gap_of_the_insulating_spin_eV": 1.74, "with_spin_orbit": {"sizes_of_spin_moments_μB": {"Mn": 4.01, "Ir": 0.84, "O": 0.17}, "net_spin_moment_μB_per_formula_unit": 2.17}, "without_it_on_the_same_k_points": {"sizes_of_spin_moments_μB": {"Mn": 4.02, "Ir": 0.91, "O": 0.19}, "net_spin_moment_μB_per_formula_unit": 2.0}, "list_of_orders": [{"order": "parallel spins on Mn with Ir opposed", "energy_meV_per_magnetic_atom": 0}, {"order": "spins opposed in none of the Mn–Mn pairs at 4.35 Å and 2/3 at 5.41 Å", "energy_meV_per_magnetic_atom": 60}, {"order": "spins opposed in none of the Mn–Mn pairs at 4.35 Å and 1/3 at 5.41 Å", "energy_meV_per_magnetic_atom": 65}, {"order": "spins opposed in all of the Mn–Mn pairs at 4.35 Å and 2/3 at 5.41 Å", "energy_meV_per_magnetic_atom": 98}]}, "structure": {"cell": {"a": 5.411, "c": 8.697}, "sites": [["Ce", "2c", "1/3", "2/3", 0.25], ["Mn", "2b", 0, 0, 0], ["Ir", "2d", "2/3", "1/3", 0.25], ["O", "12i", 0.0417, 0.3602, 0.626]], "relaxed_in": "r²SCAN+U (U = 1 eV on Ce and 1.7 eV on Mn)", "starting_structure": "a calculated one from the Alexandria database"}, "ground_state": {"method": "r²SCAN+U", "program": "dft", "energy_above_hull_meV_per_atom": 241}, "notes_on_the_results": {"notes": ["By their coarse meshes of k-points, the list's energies can be several meV off.", "Spins are opposed in all of the Ir–Mn pairs at 3.81 Å and in none of the Mn–Mn pairs at 4.35 Å.", "This is the lowest state found from eight collinear starts. The list's distances and energies, per Mn or Ir atom, are from rougher runs with fewer k-points, on the structure relaxed from parallel spins. With the two compared states relaxed and with the full k-points, the best other state whose large spins aren't parallel lies 48 meV per Mn or Ir atom higher. The list leaves out further states, from +99 up.", "The electrons with a U may settle in several states, and this is the lowest that a search found in this cell.", "It is a half-metal, with its gap in the minority spin.", "The crystal comes out as a metal with its U, which suits insulators: a U favours moments, and an order of charges or orbitals that would open a gap can be missed.", "Spin–orbit coupling takes the ground state's density of states at the Fermi level from 0.04 to 0.07 per eV per atom."]}}